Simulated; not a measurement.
{"formula": "TaRhAu2", "space_group": "Pmma", "property": "plasma frequency and Fermi velocity", "method": {"name": "r²SCAN", "program": "The DFT code and BoltzTraP2 26.3.1", "known_error": "In our tests on 28 metals, its plasma frequencies missed the measured ones by 13% in the median and were mostly too high, most of all in the magnets Fe and FeSn, at 1.7 and 2.6 times the measured."}, "notes": ["BoltzTraP2 interpolated the bands from 1760 irreducible k-points. The sums over the Fermi surface are at 300 K, without spin–orbit coupling. The plasma frequency is Drude's, unscreened. All electrons are taken to have one mean free path λ, which isn't calculated. Correlations that make electrons heavier are left out."], "structure": {"cell": {"a": 4.438, "b": 3.318, "c": 9.109}, "sites": [["Ta", "2e", 0.25, 0, 0.1349], ["Rh", "2f", 0.25, 0.5, 0.9131], ["Au", "2e", 0.25, 0, 0.6617], ["Au", "2f", 0.25, 0.5, 0.3905]], "relaxed_in": "r²SCAN", "starting_structure": "a calculated one from the Alexandria database"}, "values": {"plasma_frequency_eV": 3.45, "rms_fermi_velocity_1e5_m_per_s": 5.19, "resistivity_times_mean_free_path_1e-16_ohm_m2": 23.3, "lowest_plasma_frequency_eV": 1.43, "highest_plasma_frequency_eV": 4.28, "resistivity_times_mean_free_path_along_best_axis_1e-16_ohm_m2": 14.8, "resistivity_times_mean_free_path_along_worst_axis_1e-16_ohm_m2": 126}, "ground_state": {"method": "r²SCAN", "program": "dft", "energy_above_hull_meV_per_atom": 45, "magnetic_order": "none"}, "notes_on_the_results": {"notes": ["The plasma frequency is 4.28 eV along b, 3.93 along a and 1.43 along c, with a root mean square of 3.45. On their own k-mesh, these sums have 0.28 states per eV and atom at the Fermi level.", "The resistivity times λ is 14.8 × 10⁻¹⁶ Ω m² along b, 18.8 along a and 126 along c, with a harmonic mean of 23.3."]}, "run_times": {"this_property": ["r²SCAN single point with band energies (8 atoms, 324 k-points, bands at 108 k-points): 12 s on 4 vCPUs (AMD EPYC).", "r²SCAN single point with band energies, 7 runs (8 atoms, 324 k-points): from 9 s (bands at 270 k-points) to 17 s (bands at 880 k-points) on 16 vCPUs (AMD EPYC), summing to 1.7 min.", "BoltzTraP2, band interpolation and Boltzmann transport, 4 runs (8 atoms, 5 bands): from 3 s (108 irreducible k-points) to 16 s (1,760 irreducible k-points) on 4 vCPUs (AMD EPYC), summing to 29 s.", "Together these used 29 vCPU-minutes."]}}